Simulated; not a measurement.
{"formula": "Ba2CaCu2CdO6", "space_group": "P4/mmm", "property": "magnetic ground state among collinear orders", "method": {"name": "r²SCAN", "program": "dft", "known_error": "On insulators without a U in our tests, it told rightly whether a magnet has a net moment or is an antiferromagnet in 124 of 135, missed measured ordered moments by 0.4 μB on average, and gave an order to 9 of 22 that really have none. Its competing phases and elements may have used any of our builds. Put on one zero, their energies agreed within 0.13 meV per atom in nine of ten, but about one magnetic run in fifty ended in another state."}, "notes": ["The moments are spins alone, and a site's is that within a sphere whose radius is about 0.4 of its atom's shortest bond."], "caution": "Some of these results are doubtful; see the notes after them.", "values": {"magnetic_order": "antiferromagnetic", "kind_of_order_is_decided_in_this_method": true, "net_moment_μB_per_formula_unit": 0.0, "site_moments_μB": {"Cu": [0.47, -0.47]}, "list_of_orders": [{"order": "the ground state's order (spins opposed in all of the Cu–Cu pairs at 3.00 Å, all at 3.85 Å and all at 9.90 Å)", "energy_meV_per_magnetic_atom": -50}, {"order": "spins opposed in all of the Cu–Cu pairs at 3.00 Å, all at 3.85 Å and none at 9.90 Å", "energy_meV_per_magnetic_atom": -50}, {"order": "spins opposed in none of the Cu–Cu pairs at 3.00 Å, all at 3.85 Å and all at 9.90 Å", "energy_meV_per_magnetic_atom": -47}, {"order": "spins opposed in none of the Cu–Cu pairs at 3.00 Å, all at 3.85 Å and none at 9.90 Å", "energy_meV_per_magnetic_atom": -47}, {"order": "parallel spins (0.1 μB on Cu)", "energy_meV_per_magnetic_atom": 0}]}, "structure": {"cell": {"a": 3.859, "c": 12.878}, "sites": [["Ba", "2g", 0, 0, 0.2695], ["Ca", "1a", 0, 0, 0], ["Cu", "2h", 0.5, 0.5, 0.1166], ["Cd", "1d", 0.5, 0.5, 0.5], ["O", "2h", 0.5, 0.5, 0.3475], ["O", "4i", 0, 0.5, 0.121]], "relaxed_in": "r²SCAN", "starting_structure": "a calculated one from the Alexandria database"}, "ground_state": {"method": "r²SCAN", "program": "dft", "energy_above_hull_meV_per_atom": 80}, "notes_on_the_results": {"notes": ["By their coarse meshes of k-points, the list's energies can be several meV off.", "Spins are opposed in all of the Cu–Cu pairs at 3.00 Å and in all at 3.86 Å. The spins form (112) layers 1.2 to 1.3 Å apart, two up and two down. The pairs that O bridges at over 140° are Cu–O–Cu at 3.86 Å (177°), all opposed.", "This is the lowest state found from 15 collinear starts. The list's distances and energies, per Cu, are from rougher runs with fewer k-points, on the structure relaxed from parallel spins. With the two compared states relaxed and with the full k-points, this state lies 43 meV per Cu below the state without moments. The list leaves out further states, from 0.0 up. In the list, the state at 0 is a metal.", "Without a U, the gap in r²SCAN of a compound with moments on an open d shell can be several times too narrow."]}}